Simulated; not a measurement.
{"formula": "KSbPo2", "space_group": "C2/c", "property": "Mössbauer parameters", "of": {"nucleus": "121Sb"}, "method": {"name": "r²SCAN+rVV10", "program": "dft", "known_error": "In our tests its isomer shifts missed 16 measured ones by 0.5 mm/s on average, and its quadrupole couplings missed 83 measured ones of various elements, three of them Sb's, by 10% in the median."}, "notes": ["The parameters are for atoms at rest. Velocities are for the γ ray of 37.13 keV. The coupling is eQVzz, for the ground level's tabulated quadrupole moment Q of −543 mb (Stone, IAEA, INDC(NDS)-0833, 2021).", "The isomer shift is against InSb, from the density at the nucleus by a straight line that is fitted to the measured shifts of 16 sites. In our tests that line put InSb itself at +0.47 mm/s, and not at zero. How well it ranks similar crystals hasn't been tested.", "Spin–orbit coupling is left out, which can move the gradients at and beside Sb and Po. In our tests it moved some heavy elements' by next to nothing, and Bi's in Bi₂Se₃ by over half.", "Where the asymmetry is near 1, the signs and Vzz's axis say little.", "The remaining notes are on the crystal's structure and ground state.", "Nearly all the compounds of Po from which the hull is built are copies of like elements' compounds, so a missing competing phase is likelier than usual.", "The ground state's two gaps alone don't show whether spin–orbit coupling has inverted the bands.", "Without spin–orbit coupling, the gap in r²SCAN+rVV10 of a compound of Pb, Bi or Po can be far wider than the real one, as it is in PbTe and Bi₂Te₃.", "With spin–orbit coupling a gap in r²SCAN+rVV10 is usually too narrow, unless the bands are inverted, so it needn't be nearer the real one than the gap without."], "structure": {"cell": {"a": 9.066, "b": 10.508, "c": 7.928, "beta": 120.45}, "sites": [["K", "4e", 0, 0.1643, 0.25], ["Sb", "4e", 0, 0.579, 0.25], ["Po", "8f", 0.239, 0.4113, 0.2167]], "relaxed_in": "r²SCAN+rVV10", "starting_structure": "a guess, made by putting other elements into another crystal's structure, with its cell estimated from like compounds, by learned potentials and a fit to DFT's volumes"}, "values": {"sites": {"Sb": {"isomer_shift_mm_per_s": -4.42, "quadrupole_coupling_mm_per_s": 5.43, "Vzz_1e21_V_per_m2": -12.4, "asymmetry": 0.93, "Vzz_axis": "along b"}}}, "ground_state": {"method": "r²SCAN+rVV10", "program": "dft", "energy_above_hull_meV_per_atom": 48, "magnetic_order": "none"}, "notes_on_the_results": {"notes": ["By Löwdin's projections, Sb's valence shell holds 1.88 s and 2.89 p electrons, of which the p orbital along the axis of Vzz holds 1.06 electrons, and the two across it 0.91 each on average. These counts move charge from anions to cations, so they compare only between sites with like neighbours, and to about 0.03 electron. In our tests an imbalance of under 0.2 electron followed the gradient poorly. In a few test crystals an s electron was worth about −19 mm/s of shift, and a p electron +1.", "The remaining notes are on the crystal's structure and ground state.", "Another structure of this formula, one built by analogy with a form of NaSbTe₂, in space group R-3m, lies 21 meV per atom below the crystal."]}, "run_times": {"this_property": ["r²SCAN+rVV10 single point with electric field gradients (8 atoms, 120 k-points): 48 s on 4 vCPUs (Intel Xeon).", "r²SCAN+rVV10 single point (8 atoms, 120 k-points): 60 s on 4 vCPUs (Intel Xeon).", "Together these used 7.2 vCPU-minutes."]}}